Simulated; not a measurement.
{"formula": "Y3In3HfTe8", "space_group": "R-3m", "property": "electric field gradients and quadrupole couplings", "method": {"name": "r²SCAN+rVV10", "program": "dft", "known_error": "In our tests on 74 crystals, 83 quadrupole couplings of various elements lay typically 10% from the measured ones, and within 25% four times in five, though small ones can be far off."}, "notes": ["The gradients are for atoms at rest. Vzz is the tensor's principal value of largest size. A coupling is the size of eQVzz/h, for the isotope's tabulated quadrupole moment Q (Stone, IAEA, INDC(NDS)-0833, 2021). A site's number counts its element's sites in the structure's order.", "Spin–orbit coupling is left out, which can move the gradients at and beside In, Hf and Te. In our tests it moved some heavy elements' by next to nothing, and Bi's in Bi₂Se₃ by over half."], "caution": "Some of these results are doubtful; see the notes after them.", "structure": {"cell": {"a": 8.589, "c": 23.986}, "sites": [["Y", "9d", 0.5, 0, 0.5], ["In", "9e", 0.5, 0, 0], ["Hf", "3b", 0, 0, 0.5], ["Te", "6c", 0, 0, 0.2415], ["Te", "18h", 0.1588, 0.8412, 0.5722]], "relaxed_in": "r²SCAN+rVV10", "starting_structure": "a calculated one from the Alexandria database"}, "values": {"sites": {"Y": {"Vzz_1e21_V_per_m2": -1.12, "asymmetry": 0.23}, "In": {"Vzz_1e21_V_per_m2": -1.55, "asymmetry": 0.36, "Vzz_axis": "at 41° to its shortest bond (to Te)", "isotope": "115In", "quadrupole_coupling_size_MHz": 29.0, "highest_NQR_line_MHz": 4.78}, "Hf": {"Vzz_1e21_V_per_m2": -5.8, "asymmetry": 0.0, "isotope": "177Hf", "quadrupole_coupling_size_MHz": 472, "highest_NQR_line_MHz": 101}, "Te1": {"Vzz_1e21_V_per_m2": 6.7, "asymmetry": 0.0}, "Te2": {"Vzz_1e21_V_per_m2": 4.94, "asymmetry": 0.21}}}, "ground_state": {"method": "r²SCAN+rVV10", "program": "dft", "energy_above_hull_meV_per_atom": 33, "magnetic_order": "none"}, "notes_on_the_results": {"notes": ["By Löwdin's projections, In's p orbital along the axis of Vzz holds 0.41 electrons, and the two across it 0.36 each on average. These counts move charge from anions to cations, so they compare only between sites with like neighbours, and to about 0.03 electron. In our tests an imbalance of under 0.2 electron followed the gradient poorly.", "At Y, Hf, Te1 and Te2, a coarser mesh of k-points may change the gradient by up to a quarter, or by 0.04 × 10²¹ V/m² where it is small.", "The remaining notes are on the crystal's structure and ground state.", "The ground state's bands, in r²SCAN+rVV10, touch or overlap only slightly, and that functional can close a real gap."]}, "run_times": {"this_property": ["r²SCAN+rVV10 single point with electric field gradients, 2 runs (15 atoms): 19 s (6×6×6 k-mesh) and 24 s (432 k-points) on 16 vCPUs (AMD EPYC).", "r²SCAN+rVV10 single point (15 atoms, 6×6×6 k-mesh): 37 s on 16 vCPUs (AMD EPYC).", "Together these used 21 vCPU-minutes."]}}